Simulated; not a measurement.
{"formula": "Mg2Cu9In", "space_group": "R-3m", "property": "relaxed structure and formation energy", "method": {"name": "r²SCAN", "program": "dft", "known_error": "On alloys and other crystals with few anions or none in our tests, it missed measured formation enthalpies by 0.05 eV per atom and volumes by 1.5% on average. Its competing phases and elements may have used any of our builds. Put on one zero, their energies agreed within 0.13 meV per atom in nine of ten, but about one magnetic run in fifty ended in another state."}, "notes": ["A learned potential took the relaxation's first steps, and DFT finished it. No distortion of lower symmetry was looked for, except any that an order of spins or orbitals brings, so the crystal may be unstable against one.", "The hull is built from a list of measured and predicted phases of these elements, in the same method. Most of those were relaxed by a learned potential and then loosely by DFT, which in a few left the potential's cell as it was.", "In our tests the cohesive energies of 22 transition metals missed by 0.4 eV per atom on average, and a compound carries its elements' errors in proportion.", "The states at the Fermi level are averaged over about 0.1 eV.", "A label such as Cu1 counts that element's sites, in the structure's order.", "The formation energy is relative to hcp Mg, fcc Cu and tetragonal In.", "Our list of phases has no other structure of this formula, so none was compared."], "structure": {"cell": {"a": 4.89, "c": 24.118}, "sites": [["Mg", "6c", 0, 0, 0.3565], ["Cu", "3a", 0, 0, 0], ["Cu", "6c", 0, 0, 0.1667], ["Cu", "18h", 0.1652, 0.8348, 0.7485], ["In", "3b", 0, 0, 0.5]], "relaxed_in": "r²SCAN", "before_relaxation": {"source": "a calculated one from the Alexandria database", "space_group": "R-3m", "cell": {"a": 4.979, "c": 24.25}, "sites": [["Mg", "6c", 0, 0, 0.3571], ["Cu", "3a", 0, 0, 0], ["Cu", "6c", 0, 0, 0.1668], ["Cu", "18h", 0.1648, 0.8352, 0.7483], ["In", "3b", 0, 0, 0.5]]}}, "values": {"formation_energy_eV_per_atom": -0.031, "energy_above_hull_meV_per_atom": 61, "cohesive_energy_eV_per_atom": 3.44, "band_gap_eV": 0.0, "states_at_fermi_level_per_eV_per_atom": 0.36, "unenhanced_sommerfeld_coefficient_mJ_per_K2_per_mol_of_atoms": 0.84, "density_g_per_cm3": 7.34, "volume_Å3_per_atom": 13.87, "magnetic_order": "none", "dimensions_of_bonding": 3, "is_polar": false, "nearest_neighbours_Å": {"Cu–Cu": 2.42, "Cu–In": 2.82, "Mg–Cu": 2.82}, "neighbours": {"Mg": "12 Cu (6 at 2.82, 3 at 2.88 and 3 at 2.89 Å), 3 Mg at 3.04 Å and 1 In at 3.46 Å", "Cu1": "6 Cu at 2.43 Å and 6 Mg at 2.88 Å [icosahedron]", "Cu2": "9 Cu (3 at 2.48, 3 at 2.49 and 3 at 2.82 Å) and 3 In at 2.82 Å", "Cu3": "7 Cu at 2.42 to 2.49 Å, 3 Mg (2 at 2.82 and 1 at 2.89 Å) and 2 In at 3.19 Å [distorted icosahedron]", "In": "18 Cu (6 at 2.82 and 12 at 3.19 Å) and 2 Mg at 3.46 Å"}, "lowest_mixture_of_other_formulas": [{"formula": "MgCu4In", "space_group": "F-43m", "share_of_atoms": 0.5, "formation_energy_eV_per_atom": -0.121, "structure_is_from": "the Materials Project"}, {"formula": "MgCu2", "space_group": "Fd-3m", "share_of_atoms": 0.25, "formation_energy_eV_per_atom": -0.126, "structure_is_from": "the Materials Project"}, {"formula": "Cu", "share_of_atoms": 0.25}], "energy_above_that_mixture_meV_per_atom": 61}, "notes_on_the_results": {"notes": ["No lower state came from starting with parallel spins."]}, "run_times": {"relaxation_and_ground_state": ["The learned potential PET-MAD, first guess at the structure, which DFT may not use (12 atoms): 13 s on 4 vCPUs (Intel Xeon).", "r²SCAN single point, 5 runs (12 atoms): from 6 s (64 k-points, spin-polarised) to 23 s (196 k-points, spin-polarised, light settings) on 4 vCPUs, summing to 68 s.", "r²SCAN relaxation, 2 runs (12 atoms): 11 s (500 k-points, 5 steps) and 13 s (256 k-points, 4 steps) on 16 vCPUs (Intel Xeon).", "r²SCAN single point with band energies (12 atoms, 256 k-points, bands at 150 k-points): 18 s on 16 vCPUs (Intel Xeon).", "Together these used 17 vCPU-minutes."]}}